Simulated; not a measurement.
{"formula": "Pr4(SeO3)2(SeO4)F6", "space_group": "C2/c", "property": "electric field gradients and quadrupole couplings", "method": {"name": "r²SCAN", "program": "our DFT code", "known_error": "In our tests on 74 crystals, 83 quadrupole couplings of various elements lay typically 10% from the measured ones, and within 25% four times in five, though small ones can be far off."}, "notes": ["The gradients are for atoms at rest. Vzz is the tensor's principal value of largest size. A coupling is the size of eQVzz/h, for the isotope's tabulated quadrupole moment Q (Stone, IAEA, INDC(NDS)-0833, 2021). A site's number counts its element's sites in the structure's order.", "Any hyperfine field from the 4f moments of Pr is left out.", "The remaining notes are on the crystal's structure and ground state.", "Pr is calculated as trivalent, with its 4f electrons held in the core, so their moment and levels are left out. Its PAW file is pslibrary's, regenerated with an added f projector that was set by agreement with VASP.", "Pr's filled 4f level can really lie above the anions' bands, and narrow the gap greatly.", "The gap in r²SCAN is usually too narrow, unless a real 4f level lies inside it."], "caution": "Some of these results are doubtful; see the notes after them.", "structure": {"cell": {"a": 22.363, "b": 7.135, "c": 8.403, "beta": 99.64}, "sites": [["Pr", "8f", 0.1295, 0.0823, 0.0276], ["Pr", "8f", 0.2126, 0.4326, 0.6676], ["Se", "4e", 0, 0.8944, 0.25], ["Se", "8f", 0.0929, 0.4245, 0.3588], ["O", "8f", 0.0203, 0.224, 0.9176], ["O", "8f", 0.0607, 0.0241, 0.2412], ["O", "8f", 0.1182, 0.3582, 0.1893], ["O", "8f", 0.1263, 0.2684, 0.5024], ["O", "8f", 0.1445, 0.3945, 0.8961], ["F", "8f", 0.1789, 0.0321, 0.7961], ["F", "8f", 0.2242, 0.2403, 0.1294], ["F", "8f", 0.2445, 0.1048, 0.5812]], "relaxed_in": "r²SCAN", "starting_structure": "a measured one from the Crystallography Open Database"}, "values": {"sites": {"Pr1": {"Vzz_1e21_V_per_m2": null}, "Pr2": {"Vzz_1e21_V_per_m2": null}, "Se1": {"Vzz_1e21_V_per_m2": -3.88, "asymmetry": 0.06}, "Se2": {"Vzz_1e21_V_per_m2": -36.9, "asymmetry": 0.07}, "O1": {"Vzz_1e21_V_per_m2": 17.1, "asymmetry": 0.06, "Vzz_axis": "towards a neighbouring Se", "isotope": "17O", "quadrupole_coupling_size_MHz": 10.6, "highest_NQR_line_MHz": 3.16}, "O2": {"Vzz_1e21_V_per_m2": 16.0, "asymmetry": 0.11, "Vzz_axis": "towards a neighbouring Se", "isotope": "17O", "quadrupole_coupling_size_MHz": 9.92, "highest_NQR_line_MHz": 2.97}, "O3": {"Vzz_1e21_V_per_m2": 13.6, "asymmetry": 0.13, "Vzz_axis": "towards a neighbouring Se", "isotope": "17O", "quadrupole_coupling_size_MHz": 8.44, "highest_NQR_line_MHz": 2.52}, "O4": {"Vzz_1e21_V_per_m2": 13.5, "asymmetry": 0.25, "Vzz_axis": "towards a neighbouring Se", "isotope": "17O", "quadrupole_coupling_size_MHz": 8.35, "highest_NQR_line_MHz": 2.47}, "O5": {"Vzz_1e21_V_per_m2": 13.9, "asymmetry": 0.07, "Vzz_axis": "towards a neighbouring Se", "isotope": "17O", "quadrupole_coupling_size_MHz": 8.61, "highest_NQR_line_MHz": 2.58}, "F1": {"Vzz_1e21_V_per_m2": -2.43, "asymmetry": 0.65}, "F2": {"Vzz_1e21_V_per_m2": -3.8, "asymmetry": 0.09}, "F3": {"Vzz_1e21_V_per_m2": -1.79, "asymmetry": 0.73}}}, "ground_state": {"method": "r²SCAN", "program": "our DFT code", "energy_above_hull_meV_per_atom": 0, "magnetic_order_without_4f_moments": "none"}, "notes_on_the_results": {"notes": ["In 10²¹ V/m², Vzz comes out as +10.1 (asymmetry 0.91) at Pr1 and +7.26 (asymmetry 0.98) at Pr2. That isn't given as a value, since the 4f electrons are frozen as a round shell, which leaves out their own gradient.", "By Löwdin's projections, O1's p orbital along the axis of Vzz holds 1.36 electrons, and the two across it 1.79 each on average; O2's p orbital along the axis of Vzz holds 1.39 electrons, and the two across it 1.80 each on average; O5's p orbital along the axis of Vzz holds 1.40 electrons, and the two across it 1.78 each on average. These counts move charge from anions to cations, so they compare only between sites with like neighbours, and to about 0.03 electron. In our tests such counts followed large changes of a gradient, but not always those of about 10%.", "Where the asymmetry is near 1, Vzz's sign and axis say little."]}, "run_times": {"this_property": ["Our DFT code, r²SCAN single point with electric field gradients (46 atoms, 64 k-points): 29 s on 16 vCPUs (AMD EPYC).", "Our DFT code, r²SCAN single point (46 atoms, 64 k-points): 43 s on 16 vCPUs (AMD EPYC).", "Together these used 19 vCPU-minutes."]}}